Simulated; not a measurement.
{"formula": "Nb2FeNiSn2", "space_group": "I-42d", "property": "lattice thermal conductivity", "of": {"temperature_K": 300}, "method": {"name": "the phonons' Boltzmann equation with three-phonon, four-phonon and isotope scattering, and wave-like tunnelling between branches, on forces from r²SCAN", "program": "The DFT code, phono3py 4.13 and FourPhonon 1.3, with our own scripts for the force constants", "known_error": "In our test of r²SCAN near 300 K on 44 crystals that are bonded in three dimensions, it lay typically 13% above single crystals' measured values and 50% above polycrystals', and one in ten was off by a factor of 2."}, "notes": ["The conductivity is a mean over directions, for the perfect lattice as it is at 0 K, whether or not that survives to this temperature.", "The force constants were fitted to the forces in 118 randomly displaced supercells, with Born charges found by perturbation theory with r²SCAN.", "The strongest bonds set the cubic forces' share, which says little of a loosely held atom.", "The carriers' medians are weighted by the heat that each mode carries, and that of the free path needn't be the product of the other two. These medians follow whichever modes still carry the heat, so more scattering can raise them.", "Branches are counted from the lowest at each wavevector.", "The phonons' mesh has 810 wavevectors, and a listed mode's share of the heat is that of all its equivalent wavevectors together. The modes nearest Γ also stand for the longer waves that the mesh misses, so their shares, and those of the lowest frequencies, depend on the mesh.", "Tunnelling between branches is in the conductivity, and is left out of the shares of the heat and of the medians.", "The crystal is taken as perfectly ordered, and any mixing of its elements on one kind of site, as in a solid solution, would usually lower the conductivity, and greatly if their masses differ widely.", "Wavevectors q are in the reciprocal axes of the conventional cell.", "The values leave out spin–orbit coupling.", "The remaining notes are on the crystal's structure and ground state.", "In an intermetallic compound, boride, carbide or silicide of a transition metal, the gap in r²SCAN can be too wide as well as too narrow."], "structure": {"cell": {"a": 5.955, "c": 11.897}, "sites": [["Nb", "8d", 0.2378, 0.25, 0.125], ["Fe", "4a", 0, 0, 0], ["Ni", "4b", 0, 0, 0.5], ["Sn", "8d", 0.745, 0.25, 0.125]], "relaxed_in": "r²SCAN", "starting_structure": "a calculated one from the Open Quantum Materials Database"}, "values": {"conductivity_W_per_m_K": 17, "conductivity_by_axis_W_per_m_K": {"a": 17, "b": 17, "c": 16}, "isotopically_pure_conductivity_W_per_m_K": 17, "conductivity_in_100_nm_grains_W_per_m_K": 10, "conductivity_by_axis_within_one_100_nm_grain_W_per_m_K": {"a": 10, "b": 10, "c": 9.7}, "frequency_below_which_heat_is_carried_in_100_nm_grains_cm-1": {"50%": 103, "90%": 188}, "percent_of_heat_by_the_lowest_three_branches_in_100_nm_grains": 50, "lattice_thermal_diffusivity_mm2_per_s": 7.8, "isochoric_heat_capacity_MJ_per_m3_K": 2.18, "heat_carriers": {"median_free_path_nm": 61, "median_speed_km_per_s": 2.9, "median_lifetime_ps": 17, "percent_of_heat_capacity_that_carries_half_the_heat": 2.2}, "frequency_below_which_heat_is_carried_cm-1": {"50%": 78, "90%": 178}, "percent_of_heat_by_frequency_cm-1": {"0 to 20": 6, "20 to 40": 12, "40 to 60": 17, "60 to 80": 16, "80 to 100": 13, "100 to 120": 11, "120 to 140": 8, "140 to 160": 5, "160 to 180": 3, "180 to 200": 6, "over 200": 3}, "percent_of_heat_by_branch": {"1": 22, "2": 22, "3": 21, "4": 2, "5": 2, "6": 4, "7 to 36": 27}, "modes_that_carry_the_most_heat": [{"branch": 3, "at": "q = (1/9, 0, 1/5)", "equivalent_wavevectors": 8, "frequency_cm-1": 47, "speed_km_per_s": 5.5, "lifetime_ps": 54, "percent_of_heat": 3.0}, {"branch": 3, "at": "q = (1/9, 0, 0)", "equivalent_wavevectors": 4, "frequency_cm-1": 37, "speed_km_per_s": 5.9, "lifetime_ps": 56, "percent_of_heat": 2.2}, {"branch": 1, "at": "q = (1/9, 0, 1/5)", "equivalent_wavevectors": 8, "frequency_cm-1": 25, "speed_km_per_s": 2.9, "lifetime_ps": 140, "percent_of_heat": 2.1}, {"branch": 3, "at": "q = (1/9, 1/9, 1/5)", "equivalent_wavevectors": 8, "frequency_cm-1": 57, "speed_km_per_s": 5.3, "lifetime_ps": 44, "percent_of_heat": 2.0}, {"branch": 2, "at": "q = (1/9, 0, 0)", "equivalent_wavevectors": 4, "frequency_cm-1": 18, "speed_km_per_s": 2.8, "lifetime_ps": 210, "percent_of_heat": 1.9}, {"branch": 1, "at": "q = (1/9, 0, 0)", "equivalent_wavevectors": 4, "frequency_cm-1": 18, "speed_km_per_s": 2.9, "lifetime_ps": 200, "percent_of_heat": 1.9}, {"branch": 3, "at": "q = (2/9, 1/9, 1/5)", "equivalent_wavevectors": 16, "frequency_cm-1": 83, "speed_km_per_s": 5.2, "lifetime_ps": 21, "percent_of_heat": 1.6}, {"branch": 3, "at": "q = (1/9, 1/9, 0)", "equivalent_wavevectors": 4, "frequency_cm-1": 49, "speed_km_per_s": 5.4, "lifetime_ps": 52, "percent_of_heat": 1.5}], "heat_capacity_weighted_anharmonic_linewidth_percent_of_frequency": 0.61, "cubic_forces_at_classical_thermal_displacements_percent_of_harmonic": 12, "four_phonon_percent_of_heat_carrying_phonons_scattering": 3, "tunnelling_percent_of_conductivity": 2}, "ground_state": {"method": "r²SCAN", "program": "dft", "energy_above_hull_meV_per_atom": 0, "magnetic_order": "none"}, "notes_on_the_results": {"notes": ["The conductivity would be 3% higher without four-phonon scattering, and 1% lower in the relaxation-time approximation.", "Our own correction for the longest sound waves, which phono3py's mesh samples poorly, gives 8% of the conductivity.", "The grains' walls are taken to scatter every phonon. The conductivity in grains includes 0.41 W/(m K) of tunnelling, which was calculated again with the walls' scattering added to the modes' widths. The values by axis within one grain include tunnelling.", "By the fitted force constants, the lowest optical mode at Γ is 96 cm⁻¹, moving the atoms mostly perpendicular to c, with 60% of its kinetic energy on Sn and 32% on Nb; and the lowest mode of the waves that double the cell, at the zone-boundary point q = (0, 0, 1), is 70 cm⁻¹, moving the atoms mostly perpendicular to c, with 51% of its kinetic energy on Sn and 32% on Nb. A mode can be low because its atoms are heavy, so these shares needn't show which atom is held most loosely.", "A separate calculation of its harmonic spectrum, by frozen waves, found no imaginary mode at its own wavevectors."]}, "run_times": {"this_property": ["Drawing of randomly displaced supercells: 1 s on 4 vCPUs (AMD EPYC).", "r²SCAN single point, 98 runs: from 13 s (48 atoms, 2×2×2 k-mesh) to 41 s (60 atoms, 16 k-points) on 16 vCPUs, summing to 35 min.", "r²SCAN single point, 24 runs (36 atoms): from 34 s (9 k-points) to 55 s (12 k-points) on 4 vCPUs (AMD EPYC), summing to 17 min.", "r²SCAN DFPT permittivity and Born charges with their ground state (12 atoms, 147 k-points, further k-points of its own for the field's response): 44 s on 16 vCPUs (AMD EPYC).", "phono3py and FourPhonon, phonon Boltzmann transport with three-phonon scattering and randomly sampled four-phonon processes, after a fit of force constants to given forces (12 atoms, 810 three-phonon q-points): 4.8 min on 16 vCPUs (AMD EPYC).", "Together these used 12 vCPU-hours."]}}